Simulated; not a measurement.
{"formula": "TaSe2", "space_group": "P6_3/mmc", "property": "Bader charges", "method": {"name": "r²SCAN+rVV10, with Bader's analysis of the density", "program": "our DFT code", "known_error": "In our tests on over 100 crystals, our DFT code's and VASP's mean charges of an element differed by 0.01 e in the median, and by about 0.3 e at most, in perchlorates, where our DFT code's match a calculation with all the electrons."}, "notes": ["Sites are numbered by element in the order of the structure's list, and are given only where an element's atoms differ by 0.05 e or more.", "A Bader charge is not an oxidation state: in a salt it's usually smaller, and in an alloy it also counts how the atoms share the space.", "Our own script averages the atoms' charges, and gives any maximum of the density on a bond between two like atoms of a non-metal or metalloid to those atoms.", "Electrons between the atoms, as in an electride, count as an atom's unless the density has a maximum there.", "The values leave out spin–orbit coupling.", "The remaining notes are on the crystal's structure and ground state.", "The magnetic orders were compared without spin–orbit coupling, which is strong on Ta, and can change which is lowest.", "r²SCAN+rVV10 can give a metal moments that are too large, or that the real one lacks, and can choose the wrong order."], "structure": {"cell": {"a": 3.47, "c": 25.371}, "sites": [["Ta", "2a", 0, 0, 0], ["Ta", "2b", 0, 0, 0.25], ["Se", "4f", "1/3", "2/3", 0.0646], ["Se", "4f", "1/3", "2/3", 0.6848]], "relaxed_in": "r²SCAN+rVV10", "starting_structure": "a calculated one from the Materials Project"}, "values": {"mean_charges_e": {"Ta": 1.67, "Se": -0.84}, "charges_of_unlike_sites_e": {"Ta1": 1.72, "Ta2": 1.63}, "mean_basin_volumes_Å3": {"Ta": 13.7, "Se": 26.2}}, "ground_state": {"method": "r²SCAN+rVV10", "program": "our DFT code", "energy_above_hull_meV_per_atom": 9, "magnetic_order": "antiferromagnetic"}, "notes_on_the_results": {"notes": ["The remaining notes are on the crystal's structure and ground state.", "The crystal lies 9 meV per atom above another structure of this formula, a measured one (COD 2310532) in space group P6_3/mmc too but with its atoms arranged differently."]}, "run_times": {"this_property": ["Our DFT code, r²SCAN+rVV10 single point with Bader charges, 2 runs (48 atoms, 96 k-points, spin-polarised): 15 to 18 min each on 16 vCPUs (AMD EPYC)."]}}